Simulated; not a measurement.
{"formula": "C8H6BrCl3O", "space_group": "P-1", "property": "band gap", "method": {"name": "HSE06, without phonons or spin–orbit coupling, but for the values that name the coupling", "program": "dft", "known_error": "In our tests on crystals of molecules or rare-gas atoms, HSE06's gap was 2 to 4.6 eV narrower than our G₀W₀'s and 3.8 narrower than one measured band gap, though 0.3 above one edge of absorption."}, "notes": ["Coordinates of k are in the reciprocal axes of the conventional cell."], "values": {"band_gap_eV": 4.7, "gap_type": "indirect, but nearly direct", "valence_top_at": "zone-boundary point k = (0.5, 0, −0.5)", "conduction_bottom_at": "zone-boundary point k = (0.5, −0.5, 0)", "least_direct_gap_eV": 4.72, "least_direct_gap_at": "zone-boundary point k = (0.5, −0.5, 0)", "band_gap_with_spin_orbit_eV": 4.7}, "structure": {"cell": {"a": 3.891, "b": 8.457, "c": 14.895, "alpha": 90.47, "beta": 94.37, "gamma": 92.71}, "sites": [["C", "2i", 0.014, 0.3037, 0.258], ["C", "2i", -0.0111, 0.8462, 0.703], ["C", "2i", 0.0695, 0.6457, 0.8997], ["C", "2i", 0.1078, 0.5719, 0.6926], ["C", "2i", 0.1062, 0.8729, 0.6185], ["C", "2i", 0.2086, 0.8031, 0.9391], ["C", "2i", 0.2253, 0.5949, 0.6077], ["C", "2i", 0.2221, 0.7458, 0.572], ["H", "2i", 0.0039, 0.8811, 0.9524], ["H", "2i", 0.0915, 0.4165, 0.0539], ["H", "2i", 0.1054, 0.9902, 0.5901], ["H", "2i", 0.2774, 0.5711, 0.8831], ["H", "2i", 0.3145, 0.496, 0.5708], ["H", "2i", 0.396, 0.8622, 0.8986], ["O", "2i", 0.1594, 0.328, 0.1791], ["Br", "2i", 0.45, 0.7638, 0.0569], ["Cl", "2i", 0.0995, 0.3839, 0.7364], ["Cl", "2i", 0.1591, 0.9978, 0.2379], ["Cl", "2i", 0.36, 0.7752, 0.465]], "relaxed_in": "r²SCAN+rVV10", "starting_structure": "a measured one from the Crystallography Open Database"}, "ground_state": {"method": "r²SCAN+rVV10", "program": "dft", "energy_above_hull_meV_per_atom": 247, "band_gap_eV": 3.88, "magnetic_order": "none"}, "notes_on_the_results": {"notes": ["Spin–orbit coupling doesn't change the gap in r²SCAN on this structure, and so is taken not to change HSE06's.", "The remaining notes are on the crystal's structure and ground state.", "Its volume ends 8% smaller than in the measured structure from which it began. The calculation leaves out thermal and zero-point expansion."]}, "run_times": {"this_property": ["HSE06 single point with band energies (38 atoms, 12 k-points, bands at 4 k-points): 23 s on 16 vCPUs (AMD EPYC).", "r²SCAN single point, 2 runs (38 atoms): 5 s (20 k-points) and 15 s (84 k-points) on 16 vCPUs (AMD EPYC).", "r²SCAN single point with band energies, 2 runs (38 atoms, 20 k-points): 21 s (bands at 99 k-points) and 21 s (bands at 45 k-points) on 16 vCPUs.", "r²SCAN+SOC single point with band energies (38 atoms, 20 k-points, with a search for the band edges over many further k-points): 16 s on 16 vCPUs (AMD EPYC).", "Together these used 27 vCPU-minutes.", "Of these, the runs added for a study of the band edges with spin–orbit coupling (methods run: r²SCAN, r²SCAN+SOC) used 21 vCPU-minutes.", "A calculation may also rest on runs that weren't added for it."]}}